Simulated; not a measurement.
{"formula": "LuIr2", "space_group": "Fd-3m", "property": "an error bar on a formation energy", "method": {"name": "BEEF-vdW's ensemble, starting from the crystal as relaxed in r²SCAN", "program": "VASP 6.6.1", "settings": {"compare": "elements"}, "run_in": "BEEF-vdW", "as_run": ["Energies in BEEF-vdW, by VASP. Each spread is one standard deviation over its ensemble of functionals, with the structures and densities held.", "The crystal was relaxed again in BEEF-vdW, without spin, as its ground state had no moments, and its volume grew by 3.1%."], "by_quantity": ["formation energy: BEEF-vdW, with its ensemble's spread"], "in_general": "The crystal, its elements and competing phases are relaxed in BEEF-vdW, a trained functional with an ensemble of variants (Wellendorff et al., 2012). Of our 124 nonmagnetic compounds, 65% had a measured enthalpy within one spread. BEEF-vdW's formation enthalpies were 0.18 eV per atom too shallow for insulators, 0.12 for carbides, nitrides and borides, and about right for intermetallics. The spread misses errors that all variants share, as in NiO. VASP gives the energies, their parts, forces and stresses, and ASE makes the ensemble's members from the parts. Our own scripts step the structures to their minima, take differences between phases, and work out the members' spread and shares."}, "notes": ["Energies in BEEF-vdW, by VASP. Each spread is one standard deviation over its ensemble of functionals, with the structures and densities held.", "It wasn't set against any competing phase."], "structure": {"origin_choice": 2, "cell": {"a": 7.463}, "sites": [["Lu", "8a", 0.125, 0.125, 0.125], ["Ir", "16d", 0.5, 0.5, 0.5]], "relaxed_in": "r²SCAN", "starting_structure": "a measured one from the Crystallography Open Database"}, "values": {"formation_energy_in_BEEF-vdW_in_eV_per_atom": -0.777, "spread_of_the_formation_energy_over_BEEF-vdW's_ensemble_in_eV_per_atom": 0.087}, "notes_on_the_results": {"notes": ["The crystal was relaxed again in BEEF-vdW, without spin, as its ground state had no moments, and its volume grew by 3.1%.", "Formation energy: −0.777 eV per atom, with a spread of 0.087, from hcp Lu (space group P6_3/mmc) and fcc Ir (space group Fm-3m)."], "on_the_method": {"uncertainty_of_the_calculation": {"formation energy": "0.09 eV per atom"}}}, "run_times": {"this_calculation": ["VASP, BEEF-vdW single point, 2 runs (6 atoms): 21 s (4×4×4 k-mesh, light settings) and 37 s (432 k-points) on 16 vCPUs (AMD EPYC).", "The learned potential PET-OMat, finite-difference Hessian to precondition DFT's relaxation (6 atoms): 7 s on 4 vCPUs (Intel Xeon).", "VASP, BEEF-vdW relaxation (6 atoms, 6×6×6 k-mesh, 3 steps): 74 s on 16 vCPUs (AMD EPYC).", "VASP, BEEF-vdW single point with its error ensemble, 3 runs: from 21 s (1 atom, 19×19×19 k-mesh) to 73 s (2 atoms, 2,250 k-points) on 16 vCPUs (AMD EPYC), summing to 2.1 min.", "Together these used 70 vCPU-minutes."]}}